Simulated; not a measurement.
{"material": "amorphous SiO₂/largely crystalline HfO₂ with an oxide layer of 50% Be and 50% Nb", "family": "dipole layers between amorphous silica and largely crystalline hafnia", "design": {"dopant": "Nb", "codopant": "Be", "share": 50}, "added_cations_1e14_per_cm2": {"Be": 3.63, "Nb": 3.63}, "method": "Learned potentials made this structure. NEP89 quenched the two films, and PET-MAD relaxed them, and then, with every mass set to 25 u, melted the middle of the stack at 5000 K, held it at 3200 K for 4.5 ps, cooled it to 1400 K in 9 ps and then to 100 K, and relaxed it. r²SCAN at 500 eV (PAW, Γ point, dipole correction) then relaxed it for up to 12 steps, towards 0.12 eV/Å. Atoms tagged 0 stayed where the potentials put them, and those tagged 2 moved as one body. The undoped stacks' and crystalline oxides' values were calculated beforehand in the DFT code, with the same PAW files. A threshold shift is the vacuum step of a blank, which is the same stack with a layer of HfO₂, less this stack's.", "check_against_measurements": "This method missed its check: for six elements, differences between mean shifts were 0.32 V off, where 0.25 was allowed and predicting no change gives 0.44. That supports a large change's direction, and not its size. The other quantities are unchecked. No measured shift was compared for Be. No measured shift was compared for Nb.", "limits": "There is no silicon channel, gate metal or fixed charge, and the layer was put at the interface by hand. The potentials have no explicit long-range electrostatics. PET-MAD's energies favour large dipoles more than r²SCAN's do, so it probably exaggerates differences between layers. The slab's free faces can set its gap. The melt's height is fixed by an assumed volume for each oxide, which the added thickness mostly repeats.", "note": "This is one small glass. Its step scatters from glass to glass by 0.6 to 1.2 V, depending on the layer, so only the mean of many is a prediction. A state's shares are as the DFT code divides it among the atoms, and another division would give other shares.", "zero_of_the_shifts": "The blank only adds HfO₂ to HfO₂, which should shift nothing, yet its vacuum step lies 0.26 ± 0.05 V from that of the stack with no layer, for an unknown cause. So the zero of these shifts is unsure by about that much, and those from the blank were mostly more negative than the measured ones. This layer's mean shift is negative from the blank and positive from the stack with no layer, so the calculation doesn't show which way it moves a threshold.", "threshold_shift_of_all_cells_V": {"mean": -0.103, "standard_error": 0.074, "cells": 126, "mean_from_the_stack_with_no_layer": 0.166}, "r2SCAN": {"vacuum_step_hafnia_less_silica_eV": 0.052, "slab_gap_eV": 2.951, "highest_filled_state_shares": {"O": 0.94, "Si": 0.0, "Hf": 0.06, "Be": 0.0, "Nb": 0.0}, "lowest_empty_state_shares": {"O": 0.32, "Si": 0.02, "Hf": 0.01, "Be": 0.01, "Nb": 0.64}, "threshold_shift_V": -0.506, "largest_force_left_eV_per_angstrom": 0.102, "dopants": {"Be": {"effective_coordination_number": 3.37, "oxygen_bond_angstrom": 1.587, "share_of_its_oxygens_on_Si": 0.36, "share_of_its_oxygens_on_Hf": 0.57}, "Nb": {"effective_coordination_number": 4.29, "oxygen_bond_angstrom": 1.889, "share_of_its_oxygens_on_Si": 0.39, "share_of_its_oxygens_on_Hf": 0.56}}, "Si_O_Si_bridges": 39, "oxygens_on_one_Si": 18, "O_O_bonds": 0}, "structure_from_the_learned_potentials": {"cell_angstrom": [10.5, 10.5, 29.0], "elements": "O O Si Si Si O O O Si O O Si O O Si O Si O Si Si O O O O O Si O Si O O O O Si O Si Si O O Si O O O O Si O O O O O O Si O O Si O O O O O O Si O Si O Si Si O O O Si Si O O O O O O O Hf O O Hf O Hf O Hf Hf O Hf O Hf Hf O O Hf O O O Hf O O O O O O Hf O O Hf O O Hf O O Hf O Hf O Hf O Hf Hf Hf O Hf O Hf O O O Hf O O O O O O O O O Hf O O Hf O O O Be Nb Nb Nb O O O O O O Be O O O Be Be Nb O O", "tags": "1110001110011001101110100001111000000010001001111010111100111110101110002211112111212211122112112221222112211121111121111221221112121211221111121111111111111111111111", "positions_angstrom": [[3.884, 9.048, 15.953], [9.826, 1.072, 10.228], [0.797, 5.94, 11.328], [5.177, 0.056, 6.992], [10.236, 8.836, 7.377], [8.065, 0.122, 8.691], [5.219, 3.621, 10.61], [3.357, 9.623, 13.175], [7.365, 1.747, 12.185], [1.141, 4.42, 7.771], [4.697, 5.555, 5.811], [2.03, 3.586, 12.87], [8.807, 2.57, 11.833], [2.021, 5.082, 5.406], [1.091, 3.98, 6.205], [10.054, 6.346, 17.881], [3.466, 9.293, 11.578], [6.965, 6.523, 6.954], [9.205, 10.215, 9.718], [4.839, 4.798, 9.6], [1.279, 6.228, 9.786], [5.476, 10.496, 8.555], [7.977, 6.824, 9.362], [4.266, 1.364, 6.592], [8.49, 2.088, 6.962], [3.159, 6.142, 5.937], [2.283, 10.496, 5.621], [5.35, 0.483, 10.097], [1.493, 1.935, 10.626], [2.394, 9.983, 10.55], [5.47, 6.172, 10.304], [9.384, 10.019, 6.582], [2.674, 8.983, 6.135], [4.204, 9.258, 6.712], [2.622, 1.268, 6.605], [8.585, 3.684, 6.618], [8.774, 4.814, 7.798], [2.877, 6.382, 7.524], [2.474, 0.976, 9.792], [6.706, 0.15, 6.385], [2.934, 7.616, 5.253], [1.292, 8.655, 6.966], [3.472, 0.985, 14.964], [8.154, 0.487, 7.113], [1.854, 2.555, 6.026], [8.774, 9.299, 11.022], [3.246, 4.716, 9.43], [7.706, 0.676, 13.308], [7.561, 4.849, 11.155], [9.471, 7.399, 7.185], [4.958, 3.538, 12.197], [7.084, 4.106, 6.027], [6.94, 7.315, 11.895], [0.096, 1.689, 11.567], [6.652, 1.162, 10.806], [4.705, 3.378, 15.819], [10.009, 3.853, 5.772], [5.543, 4.683, 8.175], [4.96, 9.731, 11.074], [10.094, 4.938, 11.306], [7.124, 6.266, 10.629], [6.023, 8.005, 14.04], [3.113, 9.949, 14.753], [2.164, 1.002, 8.164], [0.371, 7.232, 16.842], [2.068, 5.464, 8.587], [0.687, 2.739, 12.728], [4.018, 1.422, 10.033], [6.2, 2.73, 12.857], [8.352, 6.4, 7.817], [6.032, 5.204, 6.701], [10.206, 9.215, 8.958], [9.284, 3.396, 22.103], [1.778, 10.256, 21.484], [7.806, 3.605, 17.376], [6.481, 8.991, 16.873], [4.056, 1.087, 17.594], [6.443, 5.696, 15.733], [3.221, 8.657, 21.932], [3.84, 6.774, 14.493], [7.308, 6.557, 18.43], [3.895, 5.169, 18.609], [9.863, 8.74, 23.747], [5.773, 3.658, 20.738], [1.809, 1.662, 23.409], [2.99, 1.62, 21.746], [5.557, 7.466, 15.989], [4.707, 5.717, 20.606], [6.63, 3.711, 15.753], [4.038, 3.438, 21.898], [8.596, 1.477, 21.898], [3.229, 8.854, 18.121], [1.649, 10.108, 17.927], [6.72, 4.813, 22.643], [5.883, 0.115, 20.771], [10.072, 5.221, 20.144], [9.675, 7.09, 21.861], [7.122, 7.803, 23.674], [5.846, 6.677, 22.722], [0.968, 1.885, 16.202], [9.789, 10.232, 21.607], [1.414, 3.612, 21.609], [1.89, 8.708, 23.562], [6.766, 2.021, 21.289], [10.096, 8.59, 16.525], [0.535, 6.983, 23.322], [1.632, 6.872, 21.624], [2.03, 1.597, 19.832], [0.403, 0.12, 19.745], [2.22, 5.194, 19.78], [1.801, 5.087, 23.632], [3.046, 2.405, 16.256], [10.003, 1.887, 20.286], [9.868, 0.754, 17.952], [9.462, 2.396, 16.704], [2.792, 3.236, 18.246], [8.629, 5.3, 21.863], [10.292, 3.702, 17.973], [0.949, 3.402, 19.581], [4.527, 1.723, 20.164], [0.776, 6.973, 19.719], [2.932, 5.233, 21.923], [0.421, 3.445, 23.303], [2.747, 8.22, 19.96], [8.291, 8.6, 22.269], [9.805, 1.48, 23.59], [4.952, 6.909, 12.633], [7.638, 4.396, 20.226], [6.693, 1.272, 15.959], [7.288, 10.393, 22.266], [8.56, 5.054, 18.598], [9.825, 5.271, 23.643], [7.408, 9.198, 20.112], [5.306, 8.448, 21.485], [7.3, 6.908, 21.237], [4.947, 9.487, 19.041], [3.851, 6.823, 22.984], [4.217, 0.081, 22.17], [4.563, 7.065, 17.873], [10.435, 8.676, 19.609], [6.248, 7.74, 19.596], [5.329, 3.93, 18.801], [8.364, 2.859, 14.992], [0.597, 10.33, 23.196], [6.755, 0.88, 18.783], [0.809, 6.545, 15.4], [0.156, 0.234, 12.457], [3.516, 1.88, 18.957], [0.288, 10.359, 16.386], [2.444, 5.669, 15.043], [5.906, 0.289, 17.352], [1.735, 7.393, 17.748], [3.451, 2.951, 12.437], [2.198, 3.831, 14.517], [9.29, 0.556, 15.492], [1.899, 5.192, 12.389], [0.477, 7.448, 11.975], [7.332, 8.061, 13.247], [1.524, 9.715, 15.028], [4.964, 4.997, 12.877], [3.468, 7.677, 11.592], [7.964, 1.207, 14.757], [8.842, 4.128, 11.446], [9.95, 8.99, 12.425], [2.95, 5.264, 16.671], [8.767, 8.443, 13.666]]}, "structure_after_r2SCAN": {"cell_angstrom": [10.5, 10.5, 29.0], "elements": "O O Si Si Si O O O Si O O Si O O Si O Si O Si Si O O O O O Si O Si O O O O Si O Si Si O O Si O O O O Si O O O O O O Si O O Si O O O O O O Si O Si O Si Si O O O Si Si O O O O O O O Hf O O Hf O Hf O Hf Hf O Hf O Hf Hf O O Hf O O O Hf O O O O O O Hf O O Hf O O Hf O O Hf O Hf O Hf O Hf Hf Hf O Hf O Hf O O O Hf O O O O O O O O O Hf O O Hf O O O Be Nb Nb Nb O O O O O O Be O O O Be Be Nb O O", "tags": "1110001110011001101110100001111000000010001001111010111100111110101110002211112111212211122112112221222112211121111121111221221112121211221111121111111111111111111111", "positions_angstrom": [[3.644, 9.412, 15.8], [9.79, 1.164, 10.126], [0.751, 6.126, 11.262], [5.177, 0.056, 6.992], [10.236, 8.836, 7.377], [8.065, 0.122, 8.691], [5.225, 3.713, 10.589], [3.29, 9.697, 13.056], [7.299, 1.894, 12.052], [1.141, 4.42, 7.771], [4.697, 5.555, 5.811], [1.945, 3.733, 12.727], [8.732, 2.707, 11.718], [2.021, 5.082, 5.406], [1.091, 3.98, 6.205], [9.613, 6.525, 17.449], [3.485, 9.368, 11.488], [6.965, 6.523, 6.954], [9.227, 10.243, 9.716], [4.838, 4.884, 9.584], [1.244, 6.291, 9.712], [5.476, 10.496, 8.555], [7.985, 6.858, 9.349], [4.266, 1.364, 6.592], [8.49, 2.088, 6.962], [3.159, 6.142, 5.937], [2.283, 10.496, 5.621], [5.33, 0.599, 10.047], [1.466, 2.007, 10.541], [2.401, 10.041, 10.475], [5.464, 6.269, 10.218], [9.384, 10.019, 6.582], [2.674, 8.983, 6.135], [4.204, 9.258, 6.712], [2.622, 1.268, 6.605], [8.585, 3.684, 6.618], [8.774, 4.814, 7.798], [2.877, 6.382, 7.524], [2.468, 1.037, 9.767], [6.706, 0.15, 6.385], [2.934, 7.616, 5.253], [1.292, 8.655, 6.966], [3.018, 1.216, 14.64], [8.154, 0.487, 7.113], [1.854, 2.555, 6.026], [8.891, 9.375, 11.062], [3.239, 4.76, 9.452], [7.533, 0.703, 13.066], [7.496, 4.992, 11.224], [9.471, 7.399, 7.185], [4.877, 3.663, 12.149], [7.084, 4.106, 6.027], [6.885, 7.474, 11.856], [0.042, 1.807, 11.452], [6.607, 1.383, 10.652], [4.453, 3.493, 15.519], [10.009, 3.853, 5.772], [5.543, 4.683, 8.175], [4.973, 9.886, 11.068], [10.006, 5.179, 11.312], [7.086, 6.39, 10.626], [6.034, 8.125, 14.078], [2.844, 10.137, 14.548], [2.164, 1.002, 8.164], [0.031, 7.382, 16.472], [2.068, 5.464, 8.587], [0.577, 2.957, 12.523], [3.999, 1.529, 9.962], [6.116, 2.849, 12.831], [8.352, 6.4, 7.817], [6.032, 5.204, 6.701], [10.206, 9.215, 8.958], [8.854, 3.645, 21.737], [1.348, 10.506, 21.118], [7.432, 3.7, 16.996], [6.21, 9.159, 16.928], [3.672, 1.329, 17.297], [6.371, 5.717, 15.337], [2.791, 8.906, 21.567], [3.706, 6.998, 14.384], [6.795, 6.765, 17.822], [3.477, 5.405, 18.317], [9.433, 8.989, 23.382], [5.355, 3.923, 20.399], [1.379, 1.911, 23.043], [2.56, 1.869, 21.38], [5.649, 7.435, 16.041], [4.27, 5.937, 20.294], [6.366, 3.754, 15.273], [3.608, 3.688, 21.533], [8.165, 1.726, 21.533], [2.865, 9.027, 17.791], [1.286, 10.283, 17.632], [6.289, 5.062, 22.278], [5.438, 0.392, 20.444], [9.616, 5.46, 19.75], [9.245, 7.339, 21.496], [6.691, 8.052, 23.308], [5.416, 6.926, 22.357], [0.649, 2.016, 15.925], [9.359, 10.48, 21.242], [0.984, 3.861, 21.244], [1.46, 8.957, 23.197], [6.338, 2.288, 20.956], [9.795, 8.759, 16.165], [0.105, 7.232, 22.957], [1.202, 7.121, 21.258], [1.603, 1.831, 19.464], [-0.026, 0.338, 19.417], [1.776, 5.438, 19.441], [1.371, 5.336, 23.266], [2.727, 2.636, 15.972], [9.578, 2.13, 19.919], [9.484, 0.892, 17.627], [9.139, 2.518, 16.409], [2.388, 3.487, 17.933], [8.198, 5.549, 21.498], [9.888, 3.927, 17.613], [0.53, 3.638, 19.233], [4.095, 1.977, 19.827], [0.343, 7.183, 19.37], [2.502, 5.482, 21.558], [-0.009, 3.694, 22.938], [2.348, 8.425, 19.622], [7.861, 8.849, 21.903], [9.375, 1.729, 23.225], [4.935, 7.047, 12.687], [7.205, 4.689, 19.814], [6.395, 1.296, 15.615], [6.858, 10.642, 21.901], [8.125, 5.222, 18.154], [9.395, 5.52, 23.278], [7.04, 9.48, 19.771], [4.875, 8.697, 21.12], [6.867, 7.161, 20.832], [4.514, 9.748, 18.756], [3.421, 7.072, 22.618], [3.786, 0.33, 21.805], [4.207, 7.27, 17.576], [10.02, 8.888, 19.255], [5.892, 8.075, 19.201], [4.925, 4.192, 18.464], [8.136, 2.874, 14.666], [0.167, 10.579, 22.831], [6.3, 1.151, 18.466], [0.553, 6.721, 15.048], [0.107, 0.44, 12.402], [3.093, 2.109, 18.624], [0.024, 10.519, 16.085], [2.232, 5.915, 14.722], [5.503, 0.472, 17.051], [1.356, 7.555, 17.426], [3.364, 3.086, 12.324], [2.01, 4.004, 14.349], [9.017, 0.623, 15.196], [1.873, 5.36, 12.291], [0.562, 7.631, 11.924], [7.293, 8.217, 13.208], [1.244, 9.75, 14.676], [4.881, 5.111, 12.842], [3.551, 7.76, 11.482], [7.695, 1.226, 14.522], [8.798, 4.29, 11.452], [10.042, 9.14, 12.517], [2.652, 5.487, 16.364], [8.745, 8.527, 13.591]]}, "run_times": ["melt and quench of 2 cells with the learned potential PET-MAD, 64 runs (166 atoms): 3,505 to 8,430 s each on 4 vCPUs (AMD EPYC).", "r²SCAN relaxation, 128 runs (166 atoms): 115 to 928 s each on 16 vCPUs (AMD EPYC, Intel Xeon).", "HSE06 single point, 4 runs (166 atoms): 408 to 660 s each on 16 vCPUs (AMD EPYC, Intel Xeon)."]}